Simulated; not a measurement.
{"formula": "Ba2PdO3", "space_group": "Immm", "property": "spin–orbit splittings at the band edges", "method": {"name": "r²SCAN with spin–orbit coupling", "program": "dft", "known_error": "In our tests on 11 semiconductors with no atom heavier than tellurium, r²SCAN's split-off energies were typically 5% under the measured ones (in Carrier and Wei, arXiv:cond-mat/0403409), while its gaps are usually too narrow, and its spin splittings have had only one test against measurement (Sakano et al., arXiv:1205.3005)."}, "notes": ["The bands, and so the gap, were made self-consistent with spin–orbit coupling, with no atom moved.", "The crystal has an inversion, which with time reversal keeps every level twofold, so no band's spins are split.", "Coordinates of k are in the reciprocal axes of the conventional cell."], "caution": "The crystal's structure or ground state is in some doubt; see the notes after the results.", "values": {"r²SCAN_gap_without_the_coupling_eV": 0.29, "r²SCAN_gap_with_the_coupling_eV": 0.3, "valence_top_at": "zone-boundary point k = (0.5, 0.5, 0)", "conduction_bottom_at": "zone-boundary point k = (0, 0, 1)", "valence_spin_splitting_meV": 0, "valence_spin_splitting_coefficient_α_eV_Å": 0, "conduction_spin_splitting_meV": 0, "conduction_spin_splitting_coefficient_α_eV_Å": 0}, "structure": {"cell": {"a": 3.847, "b": 4.101, "c": 13.315}, "sites": [["Ba", "4i", 0, 0, 0.3546], ["Pd", "2a", 0, 0, 0], ["O", "2d", 0.5, 0, 0.5], ["O", "4i", 0, 0, 0.1546]], "relaxed_in": "r²SCAN", "starting_structure": "a measured one from the Crystallography Open Database"}, "ground_state": {"method": "r²SCAN", "program": "dft", "energy_above_hull_meV_per_atom": 0, "magnetic_order": "none"}, "notes_on_the_results": {"notes": ["Without the coupling, neither edge is a threefold level that lies clear of the other bands, so no split-off energy is given.", "The remaining notes are on the crystal's structure and ground state.", "In r²SCAN, a gap as narrow as this crystal's is often half the real one, or less."]}, "run_times": {"this_property": ["r²SCAN+SOC single point with band energies (6 atoms, 147 k-points, with a search for the band edges): 18 s on 16 vCPUs (AMD EPYC)."]}}